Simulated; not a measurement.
{"formula": "CaYb2SbBr3", "space_group": "P4/mmm", "property": "Bader charges", "method": {"name": "r²SCAN+rVV10, with Bader's analysis of the density", "program": "our DFT code", "known_error": "In our tests on over 100 crystals, our DFT code's and VASP's mean charges of an element differed by 0.01 e in the median, and by about 0.3 e at most, in perchlorates, where our DFT code's match a calculation with all the electrons."}, "notes": ["A Bader charge is not an oxidation state: in a salt it's usually smaller, and in an alloy it also counts how the atoms share the space.", "Our own script averages the atoms' charges, and gives any maximum of the density on a bond between two like atoms of a non-metal or metalloid to those atoms.", "The values leave out spin–orbit coupling.", "The remaining notes are on the crystal's structure and ground state.", "r²SCAN binds trivalent Yb too weakly, by about 0.6 eV for each Yb atom beyond its usual error, and divalent YbCl₂ by 0.4, in our tests against measurement.", "r²SCAN puts ytterbium's filled 4f states too high, so the real gap may be much wider than r²SCAN's."], "values": {"mean_charges_e": {"Ca": 1.47, "Yb": 1.46, "Sb": -1.9, "Br": -0.83}, "mean_basin_volumes_Å3": {"Ca": 14.4, "Yb": 17.9, "Sb": 46.5, "Br": 39.6}}, "structure": {"cell": {"a": 6.017, "c": 6.017}, "sites": [["Ca", "1a", 0, 0, 0], ["Yb", "2e", 0, 0.5, 0.5], ["Sb", "1b", 0, 0, 0.5], ["Br", "1d", 0.5, 0.5, 0.5], ["Br", "2f", 0, 0.5, 0]], "relaxed_in": "r²SCAN+rVV10", "starting_structure": "a calculated one from the Open Quantum Materials Database"}, "ground_state": {"method": "r²SCAN+rVV10", "program": "our DFT code", "energy_above_hull_meV_per_atom": 31, "magnetic_order": "none"}, "notes_on_the_results": {"notes": ["The remaining notes are on the crystal's structure and ground state.", "Spin–orbit coupling takes the ground state's density of states at the Fermi level from 0.00 to 5.23 per eV per atom."]}, "run_times": {"this_property": ["Our DFT code, r²SCAN+rVV10 single point with Bader charges (7 atoms, 392 k-points): 67 s on 4 vCPUs (Intel Xeon)."]}}